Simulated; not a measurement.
{"formula": "BiSb7", "space_group": "Pm", "property": "plasma frequency and Fermi velocity", "method": {"name": "r²SCAN+rVV10", "program": "The DFT code and BoltzTraP2 26.3.1", "known_error": "In our tests on 28 metals, its plasma frequencies missed the measured ones by 13% in the median and were mostly too high, most of all in the magnets Fe and FeSn, at 1.7 and 2.6 times the measured."}, "notes": ["The sums over the Fermi surface are at 300 K, without spin–orbit coupling. The plasma frequency is Drude's, unscreened. All electrons are taken to have one mean free path λ, which isn't calculated. Correlations that make electrons heavier are left out."], "caution": "Some of these results are doubtful; see the notes after them.", "structure": {"cell": {"a": 6.314, "b": 4.352, "c": 9.16, "beta": 93.98}, "sites": [["Bi", "1a", 0, 0, 0], ["Sb", "1a", 0.0042, 0, 0.5031], ["Sb", "1a", 0.468, 0, 0.5347], ["Sb", "1a", 0.4765, 0, 0.0381], ["Sb", "1b", 0.5038, 0.5, 0.7478], ["Sb", "1b", 0.5065, 0.5, 0.2513], ["Sb", "1b", 0.9661, 0.5, 0.7763], ["Sb", "1b", 0.9688, 0.5, 0.2901]], "relaxed_in": "r²SCAN+rVV10", "starting_structure": "a calculated one from the Open Quantum Materials Database"}, "values": {"plasma_frequency_eV": 1.57, "rms_fermi_velocity_1e5_m_per_s": 6.64, "resistivity_times_mean_free_path_1e-16_ohm_m2": 141, "lowest_plasma_frequency_eV": 1.55, "highest_plasma_frequency_eV": 1.59, "resistivity_times_mean_free_path_along_best_axis_1e-16_ohm_m2": 130, "resistivity_times_mean_free_path_along_worst_axis_1e-16_ohm_m2": 150}, "ground_state": {"method": "r²SCAN+rVV10", "program": "dft", "energy_above_hull_meV_per_atom": 6, "magnetic_order": "none"}, "notes_on_the_results": {"notes": ["The plasma frequency is 1.59 eV at 10° from [10−1], 1.56 along b and 1.55 at 23° from the normal to the bc plane, with a root mean square of 1.57. On their own k-mesh, these sums have 0.067 states per eV and atom at the Fermi level.", "The resistivity times λ is 130 × 10⁻¹⁶ Ω m² along [10−1], 146 at 20° from [101] and 150 along b, with a harmonic mean of 141.", "These figures aren't quite converged: between the two densest k-meshes that were used, the lowest, the middle and the highest plasma frequency differ by 0.09, 0.10 and 0.02 eV, and their root mean square by 4%.", "A check of the slopes at some points suggests that the interpolation makes the plasma frequency about 4% too low."]}, "run_times": {"this_property": ["r²SCAN+rVV10 single point with band energies, 18 runs (8 atoms, 196 k-points): from 15 s (bands at 92 k-points) to 96 s (bands at 2,156 k-points) on 16 vCPUs (AMD EPYC), summing to 16 min.", "BoltzTraP2, band interpolation and Boltzmann transport, 4 runs (8 atoms, 6 bands): from 3 s (92 irreducible k-points) to 20 s (1,696 irreducible k-points) on 4 vCPUs (AMD EPYC), summing to 35 s.", "BoltzTraP2, band interpolation and Boltzmann transport, 2 runs (8 atoms, 6 bands): 58 s (4,632 irreducible k-points) and 8.4 min (12,936 irreducible k-points) on 32 vCPUs (AMD EPYC).", "Together these used 9.3 vCPU-hours."]}}